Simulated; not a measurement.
{"material": "amorphous SiO₂/largely crystalline HfO₂ with an oxide layer of Hg", "family": "dipole layers between amorphous silica and largely crystalline hafnia", "design": {"dopant": "Hg", "codopant": null, "share": 50}, "added_cations_1e14_per_cm2": {"Hg": 7.26}, "method": "Learned potentials made this structure. NEP89 quenched the two films, and PET-MAD relaxed them, and then, with every mass set to 25 u, melted the middle of the stack at 5000 K, held it at 3200 K for 4.5 ps, cooled it to 1400 K in 9 ps and then to 100 K, and relaxed it. r²SCAN at 500 eV (PAW, Γ point, dipole correction) then relaxed it for up to 12 steps, towards 0.12 eV/Å. Atoms tagged 0 stayed where the potentials put them, and those tagged 2 moved as one body. The undoped stacks' and crystalline oxides' values were calculated beforehand in the DFT code, with the same PAW files. A threshold shift is the vacuum step of a blank, which is the same stack with a layer of HfO₂, less this stack's.", "check_against_measurements": "This method missed its check: for six elements, differences between mean shifts were 0.32 V off, where 0.25 was allowed and predicting no change gives 0.44. That supports a large change's direction, and not its size. The other quantities are unchecked. No measured shift was compared for Hg.", "limits": "There is no silicon channel, gate metal or fixed charge, and the layer was put at the interface by hand. The potentials have no explicit long-range electrostatics. PET-MAD's energies favour large dipoles more than r²SCAN's do, so it probably exaggerates differences between layers. The slab's free faces can set its gap. The melt's height is fixed by an assumed volume for each oxide, which the added thickness mostly repeats.", "note": "This is one small glass. Its step scatters from glass to glass by 0.6 to 1.2 V, depending on the layer, so only the mean of many is a prediction. A state's shares are as the DFT code divides it among the atoms, and another division would give other shares.", "zero_of_the_shifts": "The blank only adds HfO₂ to HfO₂, which should shift nothing, yet its vacuum step lies 0.26 ± 0.05 V from that of the stack with no layer, for an unknown cause. So the zero of these shifts is unsure by about that much, and those from the blank were mostly more negative than the measured ones.", "r2SCAN": {"vacuum_step_hafnia_less_silica_eV": -1.332, "slab_gap_eV": 0.651, "highest_filled_state_shares": {"Si": 0.01, "O": 0.7, "Hf": 0.04, "Hg": 0.26}, "lowest_empty_state_shares": {"Si": 0.01, "O": 0.52, "Hf": 0.01, "Hg": 0.46}, "threshold_shift_V": -1.07, "largest_force_left_eV_per_angstrom": 0.079, "dopants": {"Hg": {"effective_coordination_number": 2.12, "oxygen_bond_angstrom": 2.062, "share_of_its_oxygens_on_Si": 0.5, "share_of_its_oxygens_on_Hf": 0.43}}, "Si_O_Si_bridges": 41, "oxygens_on_one_Si": 14, "O_O_bonds": 0}, "structure_from_the_learned_potentials": {"cell_angstrom": [10.5, 10.5, 29.0], "elements": "Si O O O O O Si Si Si O O Si O O O O Si O Si O O Si Si O O O Si O O Si O O Si Si O Si O Si O O Si Si Si O O O O O Si O O O O O O O O O Si O O O Si O Si O Si O O O Si O Hf Hf Hf O O O O O O O O O O O O Hf Hf Hf O O Hf Hf Hf O Hf Hf O Hf Hf O O O O O Hf O O O Hf Hf O Hf O O O Hf O Hf O O O O O O O O Hf O O O O O O Hf Hf Hf O Hf O O O O Hg O O O Hg Hg Hg Hg O O O Hg Hg Hg O O", "tags": "1110001011101001010110000001010001111000110010010101001010110110100101012222112221122111111211222121212111221111211122122111122222122121222111221111111111111111", "positions_angstrom": [[9.383, 5.992, 11.053], [8.947, 5.07, 9.811], [3.53, 7.772, 9.868], [1.648, 9.165, 5.617], [3.771, 7.743, 5.239], [7.476, 1.032, 5.88], [0.643, 0.248, 11.633], [8.667, 5.42, 8.293], [6.152, 6.199, 15.018], [0.641, 9.249, 12.232], [6.575, 1.291, 10.237], [5.131, 8.196, 6.026], [1.365, 8.887, 14.768], [7.151, 5.95, 8.173], [3.136, 3.356, 7.182], [7.208, 9.051, 12.717], [9.757, 3.975, 6.27], [9.213, 5.059, 12.377], [4.71, 3.02, 7.154], [6.358, 3.889, 10.864], [1.871, 4.343, 9.375], [0.182, 9.459, 6.233], [2.316, 7.725, 5.935], [6.136, 0.165, 7.902], [9.752, 8.157, 5.895], [8.655, 4.036, 7.459], [6.038, 0.501, 6.342], [2.901, 8.004, 12.566], [9.465, 2.635, 5.465], [1.734, 5.059, 10.859], [4.958, 1.707, 6.216], [1.26, 6.576, 5.516], [10.224, 6.617, 6.08], [3.785, 7.273, 11.402], [4.234, 2.312, 11.063], [5.604, 2.635, 10.228], [7.967, 2.318, 17.777], [5.891, 5.716, 7.184], [1.317, 1.88, 8.484], [0.708, 3.971, 6.988], [5.982, 10.432, 9.514], [3.789, 0.757, 11.357], [0.189, 0.71, 8.642], [9.818, 6.382, 7.652], [8.261, 7.2, 11.188], [0.458, 9.828, 7.808], [9.933, 0.17, 5.517], [4.449, 10.386, 10.12], [9.016, 1.282, 6.233], [10.314, 1.148, 12.69], [6.062, 6.858, 6.01], [10.404, 0.344, 10.171], [9.345, 1.273, 7.854], [4.539, 5.926, 8.076], [3.178, 5.746, 11.29], [2.402, 7.455, 7.545], [9.871, 10.066, 16.483], [9.585, 5.311, 5.342], [1.388, 8.227, 13.266], [1.462, 3.966, 12.016], [4.741, 8.423, 7.596], [5.438, 7.361, 11.59], [0.891, 9.343, 16.279], [5.104, 2.772, 8.698], [6.91, 8.178, 11.405], [5.697, 9.625, 5.519], [1.774, 3.389, 8.053], [0.501, 6.18, 10.76], [5.662, 4.224, 6.584], [7.177, 2.455, 13.759], [3.788, 7.325, 8.352], [6.758, 9.103, 10.046], [4.422, 4.504, 23.321], [7.922, 9.757, 23.34], [6.172, 1.84, 22.225], [7.922, 0.725, 21.947], [1.061, 8.183, 17.449], [4.843, 5.621, 14.209], [6.174, 8.462, 23.709], [4.423, 3.251, 21.736], [7.926, 8.506, 21.754], [1.775, 5.457, 15.83], [6.041, 9.711, 19.844], [6.17, 5.651, 23.754], [6.169, 0.406, 23.761], [2.703, 9.667, 19.74], [8.197, 10.439, 18.879], [6.496, 6.044, 18.305], [4.37, 8.493, 19.546], [6.091, 0.565, 18.313], [6.291, 7.228, 20.108], [4.422, 0.724, 21.939], [1.118, 3.483, 19.587], [9.809, 0.935, 18.122], [4.422, 9.758, 23.336], [0.922, 0.725, 21.94], [0.922, 4.506, 23.327], [7.816, 3.356, 19.556], [4.424, 8.504, 21.753], [7.721, 8.789, 16.137], [7.921, 4.504, 23.325], [2.883, 4.354, 19.117], [2.672, 0.408, 23.757], [6.314, 5.38, 16.43], [6.193, 7.783, 15.41], [4.414, 9.916, 18.007], [2.674, 7.094, 22.234], [9.669, 3.212, 23.7], [4.414, 1.902, 18.086], [0.968, 2.207, 18.038], [4.351, 3.218, 19.608], [1.037, 8.341, 19.505], [9.675, 8.464, 23.71], [7.86, 8.667, 19.71], [6.252, 1.982, 20.039], [6.834, 0.053, 16.508], [7.923, 5.98, 21.941], [9.671, 1.843, 22.229], [2.66, 7.25, 20.134], [9.674, 7.095, 22.235], [2.674, 5.653, 23.754], [8.207, 5.077, 18.736], [9.657, 7.72, 20.088], [7.407, 5.903, 14.041], [2.674, 1.958, 20.136], [2.673, 3.212, 23.692], [0.918, 3.252, 21.743], [9.673, 0.407, 23.761], [2.672, 1.841, 22.223], [7.922, 3.252, 21.74], [4.629, 7.037, 18.128], [9.672, 5.652, 23.755], [0.924, 5.977, 21.94], [0.34, 5.2, 19.119], [0.922, 8.503, 21.753], [9.392, 6.09, 14.267], [0.922, 9.759, 23.336], [6.173, 7.095, 22.233], [6.171, 3.21, 23.694], [2.701, 0.633, 18.372], [5.898, 4.444, 19.376], [0.581, 6.839, 13.374], [4.424, 5.977, 21.936], [2.672, 8.465, 23.707], [3.397, 2.027, 14.001], [4.349, 0.393, 12.834], [7.606, 7.825, 17.869], [9.67, 4.468, 15.321], [2.122, 4.418, 14.07], [3.193, 6.253, 16.953], [7.0, 0.511, 13.177], [5.64, 4.636, 12.592], [9.153, 7.693, 15.342], [0.436, 10.272, 19.149], [9.615, 2.342, 19.973], [9.689, 3.039, 12.451], [7.584, 2.605, 15.74], [10.29, 5.002, 17.193], [2.176, 0.693, 11.332], [1.924, 0.045, 16.658]]}, "structure_after_r2SCAN": {"cell_angstrom": [10.5, 10.5, 29.0], "elements": "Si O O O O O Si Si Si O O Si O O O O Si O Si O O Si Si O O O Si O O Si O O Si Si O Si O Si O O Si Si Si O O O O O Si O O O O O O O O O Si O O O Si O Si O Si O O O Si O Hf Hf Hf O O O O O O O O O O O O Hf Hf Hf O O Hf Hf Hf O Hf Hf O Hf Hf O O O O O Hf O O O Hf Hf O Hf O O O Hf O Hf O O O O O O O O Hf O O O O O O Hf Hf Hf O Hf O O O O Hg O O O Hg Hg Hg Hg O O O Hg Hg Hg O O", "tags": "1110001011101001010110000001010001111000110010010101001010110110100101012222112221122111111211222121212111221111211122122111122222122121222111221111111111111111", "positions_angstrom": [[9.567, 5.976, 10.951], [9.044, 5.028, 9.78], [3.585, 7.803, 9.855], [1.648, 9.165, 5.617], [3.771, 7.743, 5.239], [7.476, 1.032, 5.88], [0.798, 0.156, 11.605], [8.667, 5.42, 8.293], [6.523, 6.179, 14.956], [0.868, 9.141, 12.196], [6.701, 1.312, 10.176], [5.131, 8.196, 6.026], [1.835, 8.823, 14.656], [7.151, 5.95, 8.173], [3.136, 3.356, 7.182], [7.302, 9.051, 12.598], [9.757, 3.975, 6.27], [9.492, 5.029, 12.274], [4.71, 3.02, 7.154], [6.46, 3.895, 10.803], [1.951, 4.312, 9.383], [0.182, 9.459, 6.233], [2.316, 7.725, 5.935], [6.136, 0.165, 7.902], [9.752, 8.157, 5.895], [8.655, 4.036, 7.459], [6.038, 0.501, 6.342], [3.248, 8.036, 12.497], [9.465, 2.635, 5.465], [1.911, 5.083, 10.821], [4.958, 1.707, 6.216], [1.26, 6.576, 5.516], [10.224, 6.617, 6.08], [4.024, 7.254, 11.311], [4.379, 2.276, 11.086], [5.703, 2.633, 10.188], [8.61, 2.2, 17.598], [5.891, 5.716, 7.184], [1.317, 1.88, 8.484], [0.708, 3.971, 6.988], [6.12, 10.423, 9.507], [3.917, 0.74, 11.399], [0.189, 0.71, 8.642], [9.818, 6.382, 7.652], [8.487, 7.208, 11.12], [0.458, 9.828, 7.808], [9.933, 0.17, 5.517], [4.66, 10.3, 10.279], [9.016, 1.282, 6.233], [10.507, 1.074, 12.683], [6.062, 6.858, 6.01], [10.49, 0.296, 10.185], [9.345, 1.273, 7.854], [4.539, 5.926, 8.076], [3.372, 5.74, 11.228], [2.402, 7.455, 7.545], [10.47, 9.975, 16.373], [9.585, 5.311, 5.342], [1.75, 8.172, 13.187], [1.676, 4.011, 12.028], [4.741, 8.423, 7.596], [5.674, 7.295, 11.412], [1.474, 9.266, 16.181], [5.104, 2.772, 8.698], [7.113, 8.165, 11.281], [5.697, 9.625, 5.519], [1.774, 3.389, 8.053], [0.677, 6.194, 10.685], [5.662, 4.224, 6.584], [7.645, 2.411, 13.64], [3.788, 7.325, 8.352], [6.978, 9.106, 9.936], [5.101, 4.375, 23.127], [8.601, 9.628, 23.146], [6.85, 1.711, 22.031], [8.601, 0.596, 21.753], [1.654, 8.054, 17.283], [5.143, 5.688, 14.191], [6.852, 8.333, 23.515], [5.102, 3.122, 21.542], [8.604, 8.377, 21.56], [2.352, 4.896, 15.947], [6.704, 9.588, 19.656], [6.848, 5.522, 23.56], [6.847, 0.277, 23.567], [3.36, 9.565, 19.571], [8.826, 10.29, 18.627], [7.116, 5.949, 18.116], [5.017, 8.381, 19.37], [6.729, 0.46, 18.159], [6.966, 7.109, 19.893], [5.101, 0.595, 21.745], [1.804, 3.353, 19.409], [10.461, 0.843, 17.985], [5.1, 9.629, 23.142], [1.6, 0.596, 21.746], [1.6, 4.377, 23.133], [8.476, 3.242, 19.381], [5.103, 8.375, 21.559], [8.257, 8.76, 16.022], [8.599, 4.375, 23.131], [3.567, 4.239, 18.911], [3.351, 0.279, 23.563], [6.744, 5.238, 16.279], [6.672, 7.731, 15.423], [5.059, 9.81, 17.832], [3.352, 6.965, 22.04], [10.347, 3.083, 23.506], [5.081, 1.815, 17.893], [1.629, 2.113, 17.851], [5.042, 3.117, 19.43], [1.689, 8.241, 19.368], [10.354, 8.336, 23.516], [8.526, 8.539, 19.524], [6.928, 1.871, 19.827], [7.398, 0.028, 16.278], [8.601, 5.851, 21.747], [10.35, 1.714, 22.035], [3.324, 7.137, 19.924], [10.352, 6.966, 22.041], [3.352, 5.524, 23.56], [8.869, 4.917, 18.394], [10.318, 7.587, 19.892], [7.705, 5.88, 13.895], [3.356, 1.856, 19.928], [3.352, 3.084, 23.498], [1.596, 3.123, 21.549], [10.352, 0.278, 23.567], [3.351, 1.712, 22.029], [8.6, 3.123, 21.546], [5.238, 6.893, 17.958], [10.35, 5.524, 23.561], [1.602, 5.848, 21.746], [1.016, 5.097, 19.004], [1.601, 8.374, 21.559], [9.683, 6.133, 14.064], [1.601, 9.63, 23.142], [6.851, 6.966, 22.039], [6.85, 3.081, 23.5], [3.369, 0.522, 18.208], [6.607, 4.352, 19.237], [1.09, 6.692, 13.345], [5.102, 5.848, 21.742], [3.351, 8.336, 23.513], [3.57, 2.124, 13.997], [4.378, 0.483, 12.954], [8.323, 7.648, 17.679], [10.112, 4.702, 15.277], [2.313, 4.564, 13.948], [3.763, 5.941, 16.956], [7.389, 0.486, 13.075], [5.852, 4.672, 12.552], [9.514, 7.899, 14.82], [1.085, 10.166, 18.986], [10.276, 2.226, 19.759], [9.879, 2.971, 12.37], [8.111, 2.494, 15.613], [10.824, 5.052, 17.139], [2.315, 0.64, 11.28], [2.545, -0.053, 16.499]]}, "run_times": ["melt and quench of 2 cells with the learned potential PET-MAD, 64 runs (160 atoms): 2,447 to 7,797 s each on 4 vCPUs (AMD EPYC, Intel Xeon).", "r²SCAN relaxation, 121 runs (160 atoms): 114 to 1,939 s each on 16 vCPUs (AMD EPYC, Intel Xeon).", "HSE06 single point, 3 runs (160 atoms): 553 to 1,151 s each on 16 vCPUs (AMD EPYC, Intel Xeon)."]}